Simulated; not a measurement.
{"formula": "FeGe(BO3)2", "space_group": "P-1", "property": "infrared spectrum", "method": {"name": "r²SCAN+U (U = 2.5 eV on Fe), from the harmonic vibrations at Γ and the Born charges, with those charges from Berry phases, and with the electronic permittivity in HSE06", "program": "dft", "known_error": "In our tests of r²SCAN on 200 measured infrared and Raman lines of 41 crystals, half of the frequencies were within 1.6% and nine in ten within 7%, soft ones worst, but no intensity was compared with a measurement; none of those tests was on a magnet."}, "notes": ["In our tests HSE06's electronic permittivity was 5% below the measured one in MnO, and 7 to 25% below PBEsol+U's in four oxides.", "By symmetry, the optical modes are 12Ag, seen in Raman spectra alone; and 15Au, seen in infrared spectra alone.", "Only a few kinds of bond are examined in naming a mode's motion, so it may also stretch others.", "The lines are at their harmonic, transverse frequencies. Stability away from Γ wasn't calculated. Intensities are areas, averaged over directions and for a mole of the formula as it's written. A relative one has the largest as 100, and is null where symmetry forbids the line. Only the main shares of the kinetic energy are given.", "The remaining notes are on the crystal's structure and ground state.", "The crystal's structure is within 0.1 Å of space group R-3.", "In our tests on oxides, the gap in r²SCAN with a U missed measured ones by 0.5 eV on average, and was about as often too wide as too narrow.", "r²SCAN+U can choose the wrong magnetic order, or give one to a crystal that really has none.", "With a U, an order of the d orbitals can distort a crystal far more than it really does."], "caution": "Some of these results are doubtful; see the notes after them.", "values": {"infrared_active_lines": 15, "strongest_line_cm-1": 1252, "its_intensity_km_per_mol": 2621, "total_intensity_km_per_mol": 8504, "highest_polar_longitudinal_frequency_cm-1": 1424, "lines": [{"frequency_cm-1": 200, "symmetry": "Au", "relative_intensity": 3, "raman_active": false, "kinetic_energy": "Fe 71%"}, {"frequency_cm-1": 206, "symmetry": "Au", "relative_intensity": 3, "raman_active": false, "kinetic_energy": "Fe 71%, Ge 15%"}, {"frequency_cm-1": 228, "symmetry": "Au", "relative_intensity": 11, "raman_active": false, "kinetic_energy": "Fe 67%, O 29%"}, {"frequency_cm-1": 265, "symmetry": "Ag", "relative_intensity": null, "raman_active": true, "kinetic_energy": "O 87%", "motion": "shifts BO₃ groups"}, {"frequency_cm-1": 277, "symmetry": "Ag", "relative_intensity": null, "raman_active": true, "kinetic_energy": "O 88%", "motion": "shifts BO₃ groups"}, {"frequency_cm-1": 293, "symmetry": "Au", "relative_intensity": 6, "raman_active": false, "kinetic_energy": "O 75%, Ge 20%", "motion": "turns BO₃ groups"}, {"frequency_cm-1": 296, "symmetry": "Au", "relative_intensity": 7, "raman_active": false, "kinetic_energy": "O 75%, Ge 21%", "motion": "turns BO₃ groups"}, {"frequency_cm-1": 345, "symmetry": "Au", "relative_intensity": 5, "raman_active": false, "kinetic_energy": "Ge 57%, O 31%"}, {"frequency_cm-1": 382, "symmetry": "Ag", "relative_intensity": null, "raman_active": true, "kinetic_energy": "O 85%"}, {"frequency_cm-1": 385, "symmetry": "Ag", "relative_intensity": null, "raman_active": true, "kinetic_energy": "O 96%", "motion": "turns BO₃ groups"}, {"frequency_cm-1": 393, "symmetry": "Au", "relative_intensity": 23, "raman_active": false, "kinetic_energy": "O 57%, Ge 34%", "motion": "stretches Ge–O"}, {"frequency_cm-1": 402, "symmetry": "Au", "relative_intensity": 25, "raman_active": false, "kinetic_energy": "O 56%, Ge 34%", "motion": "stretches Ge–O"}, {"frequency_cm-1": 418, "symmetry": "Ag", "relative_intensity": null, "raman_active": true, "kinetic_energy": "O 95%", "motion": "turns BO₃ groups"}, {"frequency_cm-1": 441, "symmetry": "Au", "relative_intensity": 4, "raman_active": false, "kinetic_energy": "O 71%, B 16%", "motion": "turns BO₃ groups"}, {"frequency_cm-1": 492, "symmetry": "Ag", "relative_intensity": null, "raman_active": true, "kinetic_energy": "O 72%, B 28%"}, {"frequency_cm-1": 655, "symmetry": "Ag", "relative_intensity": null, "raman_active": true, "kinetic_energy": "O 92%", "motion": "bends BO₃ groups"}, {"frequency_cm-1": 668, "symmetry": "Ag", "relative_intensity": null, "raman_active": true, "kinetic_energy": "O 92%", "motion": "bends BO₃ groups"}, {"frequency_cm-1": 695, "symmetry": "Au", "relative_intensity": 5, "raman_active": false, "kinetic_energy": "O 90%", "motion": "bends BO₃ groups"}, {"frequency_cm-1": 696, "symmetry": "Au", "relative_intensity": 5, "raman_active": false, "kinetic_energy": "O 90%", "motion": "bends BO₃ groups"}, {"frequency_cm-1": 707, "symmetry": "Au", "relative_intensity": 27, "raman_active": false, "kinetic_energy": "B 69%, O 30%", "motion": "bends BO₃ groups"}, {"frequency_cm-1": 740, "symmetry": "Ag", "relative_intensity": null, "raman_active": true, "kinetic_energy": "B 56%, O 44%", "motion": "bends BO₃ groups"}, {"frequency_cm-1": 957, "symmetry": "Ag", "relative_intensity": null, "raman_active": true, "kinetic_energy": "O 100%", "motion": "stretches B–O symmetrically"}, {"frequency_cm-1": 966, "symmetry": "Au", "relative_intensity": 0, "raman_active": false, "kinetic_energy": "O 99%", "motion": "stretches B–O symmetrically"}, {"frequency_cm-1": 1230, "symmetry": "Ag", "relative_intensity": null, "raman_active": true, "kinetic_energy": "B 76%, O 24%", "motion": "stretches B–O antisymmetrically"}, {"frequency_cm-1": 1243, "symmetry": "Au", "relative_intensity": 99, "raman_active": false, "kinetic_energy": "B 73%, O 26%", "motion": "stretches B–O antisymmetrically"}, {"frequency_cm-1": 1247, "symmetry": "Ag", "relative_intensity": null, "raman_active": true, "kinetic_energy": "B 76%, O 24%", "motion": "stretches B–O antisymmetrically"}, {"frequency_cm-1": 1252, "symmetry": "Au", "relative_intensity": 100, "raman_active": false, "kinetic_energy": "B 73%, O 26%", "motion": "stretches B–O antisymmetrically"}]}, "structure": {"cell": {"a": 4.593, "b": 4.599, "c": 5.547, "alpha": 90.24, "beta": 114.19, "gamma": 119.76}, "sites": [["Fe", "1a", 0, 0, 0], ["Ge", "1g", 0, 0.5, 0.5], ["B", "2i", 0.48, 0.2399, 0.7214], ["O", "2i", 0.1995, 0.9318, 0.7286], ["O", "2i", 0.2049, 0.7321, 0.273], ["O", "2i", 0.4559, 0.526, 0.727]], "relaxed_in": "r²SCAN+U (U = 2.5 eV on Fe)", "starting_structure": "a calculated one from the Alexandria database"}, "ground_state": {"method": "r²SCAN+U", "program": "dft", "energy_above_hull_meV_per_atom": 0, "magnetic_order": "antiferromagnetic"}, "notes_on_the_results": {"notes": ["The second strongest line, at 1243 cm⁻¹, is 99% as strong as the strongest, so a small error could make them change places.", "The Born charges, as means over directions and each element's atoms, are 2.45 for Fe, 4.17 for Ge, 2.29 for B and −1.87 for O. A line's dipole needn't follow from the mean Born charges, since their principal values run from 1.00 to 2.94 for B and from −2.62 to −1.15 for O.", "The remaining notes are on the crystal's structure and ground state.", "The crystal's relaxation began in space group R-3 with 10 atoms in the primitive cell, and didn't keep that symmetry."]}, "run_times": {"this_property": ["r²SCAN+U finite-difference Γ-point phonons with their ground state (20 atoms, 60 k-points, spin-polarised): 5.3 min on 16 vCPUs (AMD EPYC).", "r²SCAN+U single point with Berry-phase polarisation, 31 runs (20 atoms, 80 k-points, spin-polarised): 10 to 61 s each on 16 vCPUs, summing to 13 min.", "HSE06 single point (20 atoms, 18 k-points, spin-polarised): 3.8 min on 16 vCPUs (AMD EPYC).", "HSE06 DFPT permittivity and Born charges with their ground state (20 atoms, 18 k-points, further k-points of its own for the field's response, spin-polarised): 2.9 min on 16 vCPUs (AMD EPYC).", "Together these used 6.7 vCPU-hours."]}}